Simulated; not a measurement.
{"formula": "CuBe2", "space_group": "Fd-3m", "property": "Bader charges", "method": {"name": "r²SCAN, with Bader's analysis of the density", "program": "our DFT code", "known_error": "In our tests on over 100 crystals, our DFT code's and VASP's mean charges of an element differed by 0.01 e in the median, and by about 0.3 e at most, in perchlorates, where our DFT code's match a calculation with all the electrons."}, "notes": ["A Bader charge is not an oxidation state: in a salt it's usually smaller, and in an alloy it also counts how the atoms share the space.", "Our own script averages the atoms' charges, and gives any maximum of the density on a bond between two like atoms of a non-metal or metalloid to those atoms.", "Electrons between the atoms, as in an electride, count as an atom's unless the density has a maximum there."], "values": {"mean_charges_e": {"Cu": -0.65, "Be": 1.4}, "mean_basin_volumes_Å3": {"Cu": 13.7, "Be": 2.6}, "electrons_outside_the_atoms_per_formula_unit": 2.14}, "structure": {"origin_choice": 2, "cell": {"a": 5.962}, "sites": [["Cu", "8a", 0.125, 0.125, 0.125], ["Be", "16d", 0.5, 0.5, 0.5]], "relaxed_in": "r²SCAN", "starting_structure": "a calculated one from the Materials Project"}, "ground_state": {"method": "r²SCAN", "program": "our DFT code", "energy_above_hull_meV_per_atom": 0, "magnetic_order": "none"}, "notes_on_the_results": {"notes": ["The density has maxima away from the nuclei, whose 2.14 electrons per formula unit belong to no atom.", "The basins leave out 29% of the cell, where the density is under 0.001 electrons per bohr³ or belongs to no atom."]}, "run_times": {"this_property": ["Our DFT code, r²SCAN single point with Bader charges (6 atoms, 12×12×12 k-mesh): 21 s on 4 vCPUs (AMD EPYC)."]}}